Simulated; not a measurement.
{"formula": "Na3AuO2", "space_group": "Ibam", "property": "spin–orbit splittings at the band edges", "method": {"name": "r²SCAN with spin–orbit coupling", "program": "dft", "known_error": "In our tests on 11 semiconductors with no atom heavier than tellurium, r²SCAN's split-off energies were typically 5% under the measured ones (in Carrier and Wei, arXiv:cond-mat/0403409), while its gaps are usually too narrow, and its spin splittings have had only one test against measurement (Sakano et al., arXiv:1205.3005)."}, "notes": ["The bands, and so the gap, were made self-consistent with spin–orbit coupling, with no atom moved.", "The crystal has an inversion, which with time reversal keeps every level twofold, so no band's spins are split.", "Coordinates of k are in the reciprocal axes of the conventional cell.", "The remaining notes are on the crystal's structure and ground state.", "In our tests on compounds of Rh, Ir, Pd, Pt or Au with oxygen or a halogen, the gap in r²SCAN was typically 30 to 50% narrower than HSE06's, which may itself be too wide.", "With spin–orbit coupling a gap in r²SCAN is usually too narrow, so it needn't be nearer the real one than the gap without."], "values": {"r²SCAN_gap_without_the_coupling_eV": 1.78, "r²SCAN_gap_with_the_coupling_eV": 1.68, "valence_top_at": "zone-boundary point k = (0, 1, 0)", "conduction_bottom_at": "near k = (0, 0.21, 0)", "valence_spin_splitting_meV": 0, "valence_spin_splitting_coefficient_α_eV_Å": 0, "conduction_spin_splitting_meV": 0, "conduction_spin_splitting_coefficient_α_eV_Å": 0}, "structure": {"cell": {"a": 5.356, "b": 10.694, "c": 6.062}, "sites": [["Na", "4a", 0, 0, 0.25], ["Na", "8g", 0, 0.2632, 0.25], ["Au", "4d", 0.5, 0, 0], ["O", "8j", 0.226, 0.1356, 0]], "relaxed_in": "r²SCAN", "starting_structure": "a calculated one from the Alexandria database"}, "ground_state": {"method": "r²SCAN", "program": "dft", "energy_above_hull_meV_per_atom": 0, "magnetic_order": "none"}, "notes_on_the_results": {"notes": ["Without the coupling, neither edge is a threefold level that lies clear of the other bands, so no split-off energy is given."]}, "run_times": {"this_property": ["r²SCAN+SOC single point with band energies (12 atoms, 72 k-points, with a search for the band edges over many further k-points): 14 s on 16 vCPUs (Intel Xeon)."]}}